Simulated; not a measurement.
{"title": "Electromigration: the electrons' wind on Al as it jumps into a vacancy of Al8Mo3", "method": "Plane-wave PAW DFT, at 570 eV with a Fermi–Dirac smearing of 0.1 eV and no spin–orbit coupling, in a cell of 132 sites at the cold lattice. r²SCAN relaxed this named jump's ends, from shaken starts, and its path, by a nudged elastic band of five images that also tried three routes to the side, and searched its start and top for lower electronic states. Other routes through the crystal weren't searched here. On a spline through that band, and with no further relaxation, 9 images (half of them by symmetry) gave self-consistent Hamiltonians on 4×4×4 k-points, which the program projected on s, p and d orbitals on 2×2×2. The highest energy is that of a parabola through the top three. The wind is from our own script, and not from that program. It sets each Hamiltonian into the infinite crystal, solves for the scattered waves at the Fermi level (broadened by 0.06 eV) to all orders, fills them as a current would with one relaxation time for all, and sums their work on the atom and its yielding neighbours. Between images it interpolates the Hamiltonians by a cubic, and takes more points of that wherever the force peaks. PBEsol, RPBE and LAK take the same path, scaled to each one's own volume of the crystal, and start from the same spin state. This is a jump in the bulk, whereas atoms in a thin line mostly move along its boundaries and faces. LAK's energies aren't given.", "our tests": "From cells of 64 sites to ones of 108 or 125, r²SCAN's K changed by 1 to 11% for the own atoms of Al, Cu and Mo, by 9 µΩ·cm (over half of a value near zero) for Rh's, and by 40% for Ni in NiAl. From about 100 sites to twice as many, it changed by 7% for that jump and by 4% for one of Al in CuAl2. Twice as many images changed it by 2% or less for Mn in Cu and Nb in Al3Nb, by 3 and 12 µΩ·cm (17% and nearly all, of values near zero) for Ir in IrAl and Rh in RhSi, and by 6 to 48% for Co in Cu, Rh, Ir, W and Co2Si, whose electronic state seems to switch on the way. A band of 11 images changed it by at most 5% in five crooked jumps, and twice the broadening raised Mo's by 11%. On unrelaxed jumps in PBEsol, a rough second route through the program's own linear response gave the force at the top within about 15% in Cu and Al and 35% in Mo. The single relaxation time is untested, and matters most where electrons and holes nearly cancel.", "lab check": "This method missed its lab check. Against 14 firmly measured effective charges times resistivities, nearly all in noble or simple metals, the main method had the wrong sign in 1 (sodium, whose cold cell distorted), and erred by a factor of 1.7 on average, with a wrong sign counted as tenfold. Against 14 less certain ones it had the wrong sign in 4, and the factor was 3.3. In transition metals its sign was wrong in 3 of 4. Most measurements include the direct force, and laboratories differ severalfold. We found none for Ru, Mo, Rh, Ir, W or a compound.", "host": {"formula": "Al8Mo3", "structure": "space group C2/m", "space group": "C2/m (12)", "a, b and c in r²SCAN, Å": [9.174, 3.634, 10.027], "α, β and γ, degrees": [90.0, 100.9, 90.0]}, "jump": {"sites": "from the Al site 4i (number 4) to another", "length, Å": 2.71, "in units of a, b and c": [0.26, 0.0, -0.08], "its path, in r²SCAN": "With its copies this jump leads only among a few sites, so it carries no matter by itself."}, "result": {"about": "K is the current's work over the whole jump, divided by the jump's length, the charge e and the current density. It's negative where the atom is pushed along the electrons' flow, towards the anode, and K over the metal's resistivity is the wind's part of this jump's effective charge Z*. The field's direct force isn't in it. An element's measured Z* combines all the jumps that carry it through the crystal, and a solute's also has the flow of vacancies around it.", "the wind's coefficient K, in µΩ·cm, for a current along the jump": {"r²SCAN": 4271, "PBEsol": 4383, "RPBE": 4406, "LAK": 4127}, "K with the Fermi level 0.05 eV lower and higher, in r²SCAN": [4119, 2160], "direction": "As calculated, with the current along the jump, the wind pushes it against the electrons' flow in each method, and their range is 6% of their mean. K's real sign may be the opposite, since this method often had the wrong sign against the few, uncertain measurements in transition metals. This record's doubts may reach the sign too.", "the size of its mean force at 10 MA/cm², in r²SCAN, eV/µm": 4.3, "the highest energy over the start, with no current, eV": {"r²SCAN": 0.56, "PBEsol": 0.43, "RPBE": 0.43}, "rates": {"about": "The common logarithm of (kT/h) exp(−E/kT), per second, for this jump once the vacancy is there, with the highest energy as E. The prefactor is assumed, so it may be a power of ten or two off. In our tests, larger cells changed such barriers by up to 7%, or by up to about 2.5 powers of ten at 105 °C.", "105 °C": {"r²SCAN": 5.4, "PBEsol": 7.2, "RPBE": 7.2}, "400 °C": {"r²SCAN": 9.0, "PBEsol": 9.9, "RPBE": 9.9}}}, "along the path, in r²SCAN": {"the atom's progress along the jump at each image, Å": [0.18, 0.45, 0.74, 1.05, 1.35, 1.66, 1.97, 2.26, 2.52], "energy at each image, eV": [0.0, 0.1, 0.31, 0.5, 0.56, 0.5, 0.31, 0.1, 0.0], "K in each stretch between images, µΩ·cm": [1110, 12651, 5407, 448, 446, 5402, 12706, 1110], "its nearest atoms in r²SCAN, Å": {"at the start": ["2 Al at 2.74", "2 Mo at 2.74", "2 Mo at 2.78", "1 Al at 2.87", "1 Al at 2.88", "2 Al at 2.93", "1 Mo at 3.16"], "at the top": ["4 Mo at 2.56"]}, "the whole defect's resistivity, µΩ·cm per at.%": {"by our script, with Ziman's formula, along the jump": {"at the start": 3770.0, "at the middle image": 3130.0}, "at the start, as a mean over directions": {"by that formula": 4050.0, "by the program's own solver, in r²SCAN": 964.0}}}, "doubts": ["Some of these results are doubtful; see the notes after them."], "series": ["The electrons' wind on the host atoms in conductors for wiring"], "structures, in r²SCAN": {"crystal": {"primitive vectors, Å": [[0.0, -3.6336, 0.0], [-4.5869, 1.8168, 0.0011], [1.8983, 0.0, -9.8452]], "atoms, Å": ["Al -1.918 -1.8168 -0.887", "Al -0.7706 0 -8.9571", "Al 1.1952 -1.8168 -8.0773", "Al -3.8838 0 -1.7669", "Al -1.5044 -1.8168 -7.1116", "Al -1.1843 0 -2.7325", "Al -0.3399 -1.8168 -4.5106", "Al -2.3487 0 -5.3335", "Mo 0 0 0", "Mo -3.0722 -1.8168 -3.3543", "Mo 0.3836 0 -6.4898"], "supercell, in primitive vectors": [[1, 2, 1], [-4, -2, 0], [2, -2, 0]]}, "the jump's two sites, Å": [[-0.3399, -1.8168, -4.5106], [2.2382, -1.8168, -5.3346]], "the atom and its nearest at the start, from its first site": ["Al 0.178 0 -0.042", "Mo 0.696 1.859 -1.981", "Mo 0.696 -1.859 -1.981", "Al -0.841 -1.799 1.751", "Al -0.841 1.799 1.751", "Mo 1.839 1.878 1.161", "Mo 1.839 -1.878 1.161", "Al -1.145 0 -2.591", "Al 1.049 0 2.698", "Al -1.993 -1.805 -0.822", "Al -1.993 1.805 -0.822", "Mo -2.75 0 1.155", "Al -0.01 3.659 0.002", "Al -0.01 -3.659 0.002", "Al 1.511 0 -3.528", "Al 3.655 0 1.676", "Al -1.571 0 3.615", "Al 3.379 1.696 -2.447", "Al 3.379 -1.696 -2.447", "Al 2.559 3.643 -0.818", "Al 2.559 -3.643 -0.818"], "the atom and its nearest at the top, from its first site": ["Al 1.289 0 -0.412", "Mo 0.699 -1.897 -2.024", "Mo 1.879 -1.897 1.2", "Mo 0.699 1.897 -2.024", "Mo 1.879 1.897 1.2", "Al 1.045 0 2.706", "Al 1.533 0 -3.53", "Al 3.696 0 1.708", "Al -1.118 0 -2.531", "Al 3.387 1.716 -2.465", "Al -0.809 -1.716 1.641", "Al 3.387 -1.716 -2.465", "Al -0.809 1.716 1.641", "Al 4.579 1.87 0.021", "Al 4.579 -1.87 0.021", "Al -2.001 -1.871 -0.845", "Al -2.001 1.871 -0.845", "Al 0.004 -3.661 -0.007", "Al 2.574 3.661 -0.817", "Al 0.004 3.661 -0.007", "Al 2.574 -3.661 -0.817"]}, "notes_on_the_results": {"doubts": ["Our script's resistivity of the defect at rest is 320% above that of the program's own solver, so its models or its single relaxation time may not suit this case.", "This crystal has few carriers, and our tests were in good metals, so K may be far off."]}, "run_times": ["r²SCAN relaxation of the perfect crystal (11 atoms): 88 s on 8 vCPUs (AMD EPYC).", "r²SCAN relaxations and nudged elastic band in the DFT code (131 atoms): 6,639 s on 16 vCPUs (Intel Xeon 6975P-C).", "r²SCAN single points along a jump, with their models in local orbitals, in the DFT code (131 atoms): 1,258 s on 32 vCPUs (AMD EPYC).", "PBEsol stresses of the perfect crystal, for its volume, in the DFT code (11 atoms): 145 s on 8 vCPUs (AMD EPYC).", "PBEsol single points along a jump, with their models in local orbitals, in the DFT code (131 atoms): 2,136 s on 32 vCPUs (AMD EPYC 9755).", "RPBE stresses of the perfect crystal, for its volume, in the DFT code (11 atoms): 142 s on 8 vCPUs (AMD EPYC).", "RPBE single points along a jump, with their models in local orbitals, in the DFT code (131 atoms): 1,214 s on 32 vCPUs (AMD EPYC).", "LAK stresses of the perfect crystal, for its volume, in the DFT code (11 atoms): 180 s on 8 vCPUs (AMD EPYC).", "LAK single points along a jump, with their models in local orbitals, in the DFT code (131 atoms): 1,203 s on 32 vCPUs (AMD EPYC).", "r²SCAN residual resistivity in the DFT code (131 atoms): 3,516 s on 16 vCPUs (Intel Xeon 6975P-C)."]}